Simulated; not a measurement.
{"formula": "NaLi4Cl5", "space_group": "C2/m", "property": "Bader charges", "method": {"name": "r²SCAN, with Bader's analysis of the density", "program": "our DFT code", "known_error": "In our tests on over 100 crystals, our DFT code's and VASP's mean charges of an element differed by 0.01 e in the median, and by about 0.3 e at most, in perchlorates, where our DFT code's match a calculation with all the electrons."}, "notes": ["A Bader charge is not an oxidation state: in a salt it's usually smaller, and in an alloy it also counts how the atoms share the space.", "Our own script averages the atoms' charges, and gives any maximum of the density on a bond between two like atoms of a non-metal or metalloid to those atoms.", "The remaining notes are on the crystal's structure and ground state.", "The gap of a halide in r²SCAN is typically 25 to 35% too narrow, by our tests."], "values": {"mean_charges_e": {"Na": 0.87, "Li": 0.92, "Cl": -0.91}, "mean_basin_volumes_Å3": {"Na": 8.4, "Li": 3.7, "Cl": 31.0}}, "structure": {"cell": {"a": 12.245, "b": 3.68, "c": 9.086, "beta": 119.41}, "sites": [["Na", "2a", 0, 0, 0], ["Li", "4i", 0.1966, 0, 0.7929], ["Li", "4i", 0.4001, 0, 0.596], ["Cl", "2c", 0, 0, 0.5], ["Cl", "4i", 0.2051, 0, 0.3098], ["Cl", "4i", 0.3943, 0, 0.1108]], "relaxed_in": "r²SCAN", "starting_structure": "a calculated one from the Alexandria database"}, "ground_state": {"method": "r²SCAN", "program": "our DFT code", "energy_above_hull_meV_per_atom": 12, "magnetic_order": "none"}, "run_times": {"this_property": ["Our DFT code, r²SCAN single point with Bader charges (10 atoms, 216 k-points): 14 s on 4 vCPUs (Intel Xeon)."]}}